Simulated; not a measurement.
{"formula": "HfNbC", "space_group": "Pmn2_1", "property": "plasma frequency and Fermi velocity", "method": {"name": "r²SCAN", "program": "The DFT code and BoltzTraP2 26.3.1", "known_error": "In our tests on 28 metals, its plasma frequencies missed the measured ones by 13% in the median and were mostly too high, most of all in the magnets Fe and FeSn, at 1.7 and 2.6 times the measured."}, "notes": ["BoltzTraP2 interpolated the bands from 375 irreducible k-points. The sums over the Fermi surface are at 300 K, without spin–orbit coupling. The plasma frequency is Drude's, unscreened. All electrons are taken to have one mean free path λ, which isn't calculated. Correlations that make electrons heavier are left out."], "values": {"plasma_frequency_eV": 3.6, "rms_fermi_velocity_1e5_m_per_s": 4.67, "resistivity_times_mean_free_path_1e-16_ohm_m2": 18.0, "lowest_plasma_frequency_eV": 2.57, "highest_plasma_frequency_eV": 4.96, "resistivity_times_mean_free_path_along_best_axis_1e-16_ohm_m2": 9.41, "resistivity_times_mean_free_path_along_worst_axis_1e-16_ohm_m2": 35.1}, "structure": {"cell": {"a": 3.246, "b": 5.212, "c": 5.378}, "sites": [["Hf", "2a", 0, 0.0274, 0], ["Nb", "2a", 0, 0.4727, 0.3687], ["C", "2a", 0, 0.7404, 0.686]], "relaxed_in": "r²SCAN", "starting_structure": "a calculated one from the Alexandria database"}, "ground_state": {"method": "r²SCAN", "program": "dft", "energy_above_hull_meV_per_atom": 102, "magnetic_order": "none"}, "notes_on_the_results": {"notes": ["The plasma frequency is 4.96 eV along a, 2.78 along b and 2.57 along c, with a root mean square of 3.60. On their own k-mesh, these sums have 0.35 states per eV and atom at the Fermi level.", "The resistivity times λ is 9.41 × 10⁻¹⁶ Ω m² along a, 31.1 along b and 35.1 along c, with a harmonic mean of 18.0."]}, "run_times": {"this_property": ["r²SCAN single point with band energies, 2 runs (6 atoms, 504 k-points): 24 s (bands at 156 k-points) and 31 s (bands at 320 k-points) on 4 vCPUs (AMD EPYC).", "r²SCAN single point with band energies (6 atoms, 504 k-points, bands at 375 k-points): 10 s on 16 vCPUs (AMD EPYC).", "BoltzTraP2, band interpolation and Boltzmann transport, 2 runs (6 atoms, 6 bands): 3 s (156 irreducible k-points) and 4 s (375 irreducible k-points) on 4 vCPUs (AMD EPYC).", "Together these used 6.8 vCPU-minutes."]}}